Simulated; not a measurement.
{"formula": "La3NiGa8Al2", "space_group": "Pmmm", "property": "plasma frequency and Fermi velocity", "method": {"name": "r²SCAN", "program": "The DFT code and BoltzTraP2 26.3.1", "known_error": "In our tests on 28 metals, its plasma frequencies missed the measured ones by 13% in the median and were mostly too high, most of all in the magnets Fe and FeSn, at 1.7 and 2.6 times the measured."}, "notes": ["BoltzTraP2 interpolated the bands from 891 irreducible k-points. The sums over the Fermi surface are at 300 K, without spin–orbit coupling. The plasma frequency is Drude's, unscreened. All electrons are taken to have one mean free path λ, which isn't calculated. Correlations that make electrons heavier are left out."], "values": {"plasma_frequency_eV": 3.23, "rms_fermi_velocity_1e5_m_per_s": 5.56, "resistivity_times_mean_free_path_1e-16_ohm_m2": 27.2, "lowest_plasma_frequency_eV": 1.92, "highest_plasma_frequency_eV": 3.74, "resistivity_times_mean_free_path_along_best_axis_1e-16_ohm_m2": 20.0, "resistivity_times_mean_free_path_along_worst_axis_1e-16_ohm_m2": 81.0}, "structure": {"cell": {"a": 4.274, "b": 4.318, "c": 15.432}, "sites": [["La", "1a", 0, 0, 0], ["La", "2s", 0.5, 0, 0.2518], ["Ni", "1d", 0.5, 0, 0.5], ["Ga", "2r", 0, 0.5, 0.1586], ["Ga", "2r", 0, 0.5, 0.3174], ["Ga", "2t", 0.5, 0.5, 0.0808], ["Ga", "2t", 0.5, 0.5, 0.4162], ["Al", "2q", 0, 0, 0.4163]], "relaxed_in": "r²SCAN", "starting_structure": "a calculated one, made by putting other elements into a structure from the Materials Project or the Crystallography Open Database and relaxing it with the learned potential PET-OMat"}, "ground_state": {"method": "r²SCAN", "program": "dft", "energy_above_hull_meV_per_atom": 18, "magnetic_order": "none"}, "notes_on_the_results": {"notes": ["The plasma frequency is 3.74 eV along b, 3.69 along a and 1.92 along c, with a root mean square of 3.23. On their own k-mesh, these sums have 0.26 states per eV and atom at the Fermi level.", "The resistivity times λ is 20.0 × 10⁻¹⁶ Ω m² along b, 20.9 along a and 81.0 along c, with a harmonic mean of 27.2."]}, "run_times": {"this_property": ["r²SCAN single point with band energies, 7 runs (14 atoms, 168 k-points): from 12 s (bands at 144 k-points) to 49 s (bands at 891 k-points) on 16 vCPUs (AMD EPYC), summing to 3.1 min.", "BoltzTraP2, band interpolation and Boltzmann transport, 4 runs (14 atoms, 5 bands): from 2 s (66 irreducible k-points) to 7 s (891 irreducible k-points) on 4 vCPUs (Intel Xeon), summing to 15 s.", "Together these used 50 vCPU-minutes."]}}